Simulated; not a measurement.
{"formula": "Rb2NaPuCl6", "space_group": "P2_1/c", "property": "band gap", "method": {"name": "HSE06, without phonons or spin–orbit coupling", "program": "dft", "known_error": "We have no test on such magnets, and in our tests on four magnetic dioxides of actinides HSE06 missed the measured gap by 0.3 eV on average."}, "notes": ["The least direct gap is taken within one spin.", "Spin–orbit coupling, which is left out, splits a partly filled f shell, and may change this gap markedly.", "Coordinates of k are in the reciprocal axes of the conventional cell.", "The remaining notes are on the crystal's structure and ground state.", "A partly filled 5f shell has several states in r²SCAN, and a calculation can end in one that is up to 0.1 eV per atom above the lowest, with another gap and another ranking of the magnetic orders.", "r²SCAN puts the filled 5f levels of plutonium too high and the empty ones too low, so the real gap may be much wider than r²SCAN's, as it was by 1.5 to 2 eV in our tests of three dioxides.", "r²SCAN+rVV10 can choose the wrong magnetic order, or give one to a crystal that really has none."], "caution": "The crystal's structure or ground state is in some doubt; see the notes after the results.", "structure": {"cell": {"a": 7.314, "b": 7.662, "c": 12.868, "beta": 124.17}, "sites": [["Rb", "4e", 0.2307, 0.063, 0.7499], ["Na", "2a", 0, 0, 0], ["Pu", "2d", 0.5, 0, 0.5], ["Cl", "4e", 0.1587, 0.1974, 0.4594], ["Cl", "4e", 0.2673, 0.7043, 0.4616], ["Cl", "4e", 0.3254, 0.0145, 0.2495]], "relaxed_in": "r²SCAN+rVV10", "starting_structure": "a calculated one from the Alexandria database"}, "values": {"band_gap_eV": 3.71, "gap_type": "indirect, but nearly direct", "valence_top_at": "Γ", "conduction_bottom_at": "zone-boundary point k = (0.5, 0, 0)", "least_direct_gap_eV": 3.74, "least_direct_gap_at": "Γ", "band_gap_with_spin_orbit_eV": null}, "ground_state": {"method": "r²SCAN+rVV10", "program": "dft", "energy_above_hull_meV_per_atom": 26, "band_gap_eV": 1.15, "band_gap_with_spin_orbit_eV": 1.0, "magnetic_order": "ferromagnetic", "kind_of_order_is_decided_in_this_method": false}, "notes_on_the_results": {"notes": ["Both edges belong to the majority spin.", "HSE06 with spin–orbit coupling isn't set up here for magnets. The change that the coupling makes in r²SCAN+rVV10 would leave a gap of 3.55 eV, but what it does to this partly filled shell there needn't hold in HSE06.", "The remaining notes are on the crystal's structure and ground state.", "The ground state's moments on plutonium are the spins alone, without the orbital moments that spin–orbit coupling brings. The real moments on plutonium, and their order, may be quite different, or they may vanish.", "The magnetic order is undecided, since the lowest states are too close to rank with confidence."]}, "run_times": {"this_property": ["HSE06 single point with band energies, 2 runs (20 atoms, 12 k-points, bands at 7 k-points, spin-polarised): 12 to 24 min each on 16 vCPUs (Intel Xeon).", "PBEsol+U single point, 2 runs (20 atoms, 4 k-points, spin-polarised): 26 s to 1.8 min each on 4 vCPUs (Intel Xeon).", "PBEsol+U search for the lowest filling of the orbitals (20 atoms, 4 k-points, spin-polarised, light settings): 3.5 min on 4 vCPUs (Intel Xeon).", "Together these used 9.8 vCPU-hours."]}}